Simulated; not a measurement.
{"formula": "FeZn4", "space_group": "I4/m", "property": "altermagnetism and spin splitting", "method": {"name": "r²SCAN", "program": "dft", "known_error": "Its classing of a given order agreed with a second analysis for all 137 antiferromagnets in our tests, so it is as sure as the calculated order and structure."}, "notes": ["The remaining notes are on the crystal's structure and ground state.", "r²SCAN puts the magnetic metals Cr, Fe and Co too low in energy beside many of their compounds, so one that has been made can seem unstable, most of all where that element is among its competing phases.", "r²SCAN can give a metal moments that are too large, or that the real one lacks, and can choose the wrong order."], "structure": {"cell": {"a": 5.952, "c": 3.782}, "sites": [["Fe", "2a", 0, 0, 0], ["Zn", "8h", 0.2059, 0.4007, 0]], "relaxed_in": "r²SCAN", "starting_structure": "a calculated one from the Alexandria database"}, "values": {"is_altermagnet": false, "largest_spin_moment_within_a_sphere_μB": 2.57}, "ground_state": {"method": "r²SCAN", "program": "dft", "energy_above_hull_meV_per_atom": 52, "magnetic_order": "antiferromagnetic"}, "notes_on_the_results": {"notes": ["In the calculated order, spins are parallel out to 3.78 Å, and opposed in all of the Fe–Fe pairs at 4.61 Å and in none at 5.95 Å. The real crystal's pattern can be another.", "It isn't an altermagnet, since a translation takes one spin's atoms to the other's, which makes the two spins' bands the same at every k-point. None of the orders that were searched is one."]}}